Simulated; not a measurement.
{"formula": "LaAlO3", "space_group": "Imma", "property": "spin–orbit splittings at the band edges", "method": {"name": "r²SCAN with spin–orbit coupling", "program": "dft", "known_error": "In our tests on 11 semiconductors with no atom heavier than tellurium, r²SCAN's split-off energies were typically 5% under the measured ones (in Carrier and Wei, arXiv:cond-mat/0403409), while its gaps are usually too narrow, and its spin splittings have had only one test against measurement (Sakano et al., arXiv:1205.3005)."}, "notes": ["The bands, and so the gap, were made self-consistent with spin–orbit coupling, with no atom moved.", "The crystal has an inversion, which with time reversal keeps every level twofold, so no band's spins are split.", "Coordinates of k are in the reciprocal axes of the conventional cell.", "The remaining notes are on the crystal's structure and ground state.", "The gap in r²SCAN is typically 20 to 30% too narrow, by our tests."], "structure": {"cell": {"a": 5.36, "b": 7.572, "c": 5.374}, "sites": [["La", "4e", 0, 0.25, 0.4993], ["Al", "4a", 0, 0, 0], ["O", "4e", 0, 0.25, 0.9641], ["O", "8g", 0.25, 0.0183, 0.25]], "relaxed_in": "r²SCAN", "starting_structure": "a calculated one from the Open Quantum Materials Database"}, "values": {"r²SCAN_gap_without_the_coupling_eV": 4.23, "r²SCAN_gap_with_the_coupling_eV": 4.23, "valence_top_at": "zone-boundary point k = (0.5, 0, 0.5)", "conduction_bottom_at": "Γ", "valence_spin_splitting_meV": 0, "valence_spin_splitting_coefficient_α_eV_Å": 0, "conduction_spin_splitting_meV": 0, "conduction_spin_splitting_coefficient_α_eV_Å": 0}, "measured": ["The measured band gap is 5.6 eV, an indirect gap, at room temperature, from Tauc plots, on a single crystal, for the crystal whose published structure has space group R-3c (Nepomniashchaia et al., Optical Materials Express, 2022).", "A measured gap includes the effects of vibrations and of spin–orbit coupling, which usually narrow it, and an optical one is lower again by the exciton's binding. Where the gap is indirect, a value that isn't said to be direct or indirect may be the lowest direct gap.", "Measured on LaAlO3 (amorphous): band gap 5.6 eV.", "Measured on LaAlO3 (perovskite): band gap 5.6 eV (d-state bandgap).", "Measured on LaAlO3 (perovskite, R-3c): band gap 5.6 eV."], "ground_state": {"method": "r²SCAN", "program": "dft", "energy_above_hull_meV_per_atom": 0, "magnetic_order": "none"}, "notes_on_the_results": {"notes": ["Without the coupling, neither edge is a threefold level that lies clear of the other bands, so no split-off energy is given.", "The remaining notes are on the crystal's structure and ground state.", "The crystal's relaxation began in space group Pnma with 20 atoms in the primitive cell, and ended within 0.03 Å of the higher symmetry of space group Imma."]}, "run_times": {"this_property": ["r²SCAN+SOC single point with band energies (10 atoms, 72 k-points, with a search for the band edges over many further k-points): 8 s on 16 vCPUs (AMD EPYC)."]}}